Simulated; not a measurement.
{"formula": "Na2HfReO6", "space_group": "I4/m", "property": "relaxed structure and formation energy", "method": {"name": "r²SCAN", "program": "dft", "known_error": "On oxides and halides in our tests, it missed measured formation enthalpies by 0.07 eV per atom and volumes by 1% on average. Its competing phases and elements may have used any of our builds. Put on one zero, their energies agreed within 0.13 meV per atom in nine of ten, but about one magnetic run in fifty ended in another state."}, "notes": ["A learned potential took the relaxation's first steps, and DFT finished it. No distortion of lower symmetry was looked for, except any that an order of spins or orbitals brings, so the crystal may be unstable against one.", "The values with spin–orbit coupling rest on a further run, with no atom moved and the spins started along c. All the others leave it out.", "The hull is built from a list of measured and predicted phases of these elements, in the same method. Most of those were relaxed by a learned potential and then loosely by DFT, which in a few left the potential's cell as it was.", "In our tests the cohesive energies of 22 transition metals missed by 0.4 eV per atom on average, and a compound carries its elements' errors in proportion.", "The states at the Fermi level are averaged over about 0.1 eV.", "A label such as O1 counts that element's sites, in the structure's order.", "The formation energy is relative to bcc Na, hcp Hf, hcp Re and O₂ molecules.", "Our list of phases has no other structure of this formula, so none was compared.", "Without a U, r²SCAN can turn an insulating oxide or halide with moments into a metal.", "r²SCAN can give a metal moments that are too large, or that the real one lacks, and can choose the wrong order."], "values": {"formation_energy_eV_per_atom": -2.456, "energy_above_hull_meV_per_atom": 37, "cohesive_energy_eV_per_atom": 5.77, "band_gap_eV": 0.0, "states_at_fermi_level_per_eV_per_atom": 0.24, "unenhanced_sommerfeld_coefficient_mJ_per_K2_per_mol_of_atoms": 0.57, "density_g_per_cm3": 7.05, "volume_Å3_per_atom": 11.94, "magnetic_order": "ferromagnetic", "kind_of_order_is_decided_in_this_method": true, "net_moment_μB_per_formula_unit": 0.33, "formation_energy_with_spin_orbit_eV_per_atom": -2.452, "band_gap_with_spin_orbit_eV": 0.0, "states_at_fermi_level_with_spin_orbit_per_eV_per_atom": 0.24, "dimensions_of_bonding": 3, "is_polar": false, "nearest_neighbours_Å": {"Re–O": 1.9, "Hf–O": 2.06, "Na–O": 2.52}, "neighbours": {"Na": "12 O (4 at 2.52, 4 at 2.75 and 4 at 3.06 Å) [distorted NaO₁₂ cuboctahedron]", "Hf": "6 O at 2.06 Å [HfO₆ octahedron]", "Re": "6 O at 1.90 Å [ReO₆ octahedron]", "O1": "1 Re at 1.90 Å, 1 Hf at 2.06 Å (Re–O–Hf 180°) and 4 Na at 2.75 Å", "O2": "1 Re at 1.90 Å, 1 Hf at 2.06 Å (Re–O–Hf 158°) and 4 Na (2 at 2.52 and 2 at 3.06 Å)"}, "shortest_distances_of_other_pairs_Å": {"Na–Hf": 3.39, "Na–Re": 3.39, "Na–Na": 3.88, "Hf–Re": 3.88}, "lowest_mixture_of_other_formulas": [{"formula": "NaReO4", "space_group": "I4_1/a", "share_of_atoms": 0.4, "formation_energy_eV_per_atom": -1.983, "structure_is_from": "the Materials Project"}, {"formula": "HfO2", "space_group": "P2_1/c", "share_of_atoms": 0.2, "formation_energy_eV_per_atom": -3.802, "structure_is_from": "the Materials Project"}, {"formula": "Na2HfO3", "space_group": "C2/c", "share_of_atoms": 0.2, "formation_energy_eV_per_atom": -2.848, "structure_is_by_analogy": true}, {"formula": "Na2ReO3", "space_group": "P6_3/mcm", "share_of_atoms": 0.2, "formation_energy_eV_per_atom": -1.847, "structure_is_from": "the Materials Project"}], "energy_above_that_mixture_meV_per_atom": 37}, "structure": {"cell": {"a": 5.492, "c": 7.916}, "sites": [["Na", "4d", 0, 0.5, 0.25], ["Hf", "2a", 0, 0, 0], ["Re", "2b", 0, 0, 0.5], ["O", "4e", 0, 0, 0.2599], ["O", "8h", 0.2113, 0.3104, 0]], "relaxed_in": "r²SCAN", "before_relaxation": {"source": "a calculated one from the Open Quantum Materials Database", "space_group": "I4/m", "cell": {"a": 5.514, "c": 7.922}, "sites": [["Na", "4d", 0, 0.5, 0.25], ["Hf", "2a", 0, 0, 0], ["Re", "2b", 0, 0, 0.5], ["O", "4e", 0, 0, 0.2584], ["O", "8h", 0.2123, 0.3059, 0]]}}, "notes_on_the_results": {"notes": ["Through its 12 O, Na shares faces with 6 Na, 4 Hf and 4 Re, and corners with 12 Na. Through its 6 O, Hf shares faces with 8 Na, and corners with 6 Re. Through its 6 O, Re shares faces with 8 Na, and corners with 6 Hf.", "Its electrons could fill whole bands, but these overlap the next by at least 1.08 eV.", "Spin–orbit coupling takes its largest spin moment from 0.18 to 0.07 μB."]}, "run_times": {"relaxation_and_ground_state": ["The learned potential PET-MAD, first guess at the structure, which DFT may not use (10 atoms): 11 s on 4 vCPUs (AMD EPYC).", "r²SCAN single point, 5 runs (10 atoms): from 6 s (6×6×6 k-mesh, light settings) to 15 s (9×9×9 k-mesh) on 4 vCPUs (Intel Xeon), summing to 56 s.", "r²SCAN single point, 5 runs (spin-polarised): from 4 s to 11 s (both of those: 20 atoms, 108 k-points, light settings) on 16 vCPUs, summing to 37 s.", "r²SCAN relaxation, 4 runs (10 atoms): from 12 s (300 k-points, spin-polarised, 5 steps) to 21 s (9×9×9 k-mesh, spin-polarised, 5 steps) on 16 vCPUs (Intel Xeon), summing to 67 s.", "r²SCAN single point with band energies (10 atoms, 9×9×9 k-mesh, bands at 242 k-points, spin-polarised): 20 s on 16 vCPUs (Intel Xeon).", "r²SCAN single point with density of states (10 atoms, 6×6×6 k-mesh, 12×12×12 k-mesh for the density of states, spin-polarised): 6 s on 16 vCPUs (AMD EPYC).", "r²SCAN+SOC single point with density of states (10 atoms, 6×6×6 k-mesh, 12×12×12 k-mesh for the density of states): 18 s on 16 vCPUs (AMD EPYC).", "Together these used 44 vCPU-minutes."]}}